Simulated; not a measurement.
{"formula": "MnB4", "space_group": "Pnnm", "property": "orbital make-up of the electronic states", "method": {"name": "r²SCAN, with Löwdin's projections of the states", "program": "our DFT code", "known_error": "In our tests on 61 crystals, our DFT code and VASP agreed within 0.05 eV on a centre and 1 point on a share nine times in ten, but another choice of orbitals often changes a share by 10 to 60% of itself, and typically moves a centre by 0.1 eV, or by 0.3 for an early metal's d and 0.7 for a metal's p."}, "notes": ["Our DFT code projects the states on free atoms' orbitals, made orthogonal by Löwdin's method, and our own script averages over energy, so counts and shares are approximate.", "A shell's centre is the mean energy of the middle 80% of its filled states, over all its element's atoms, and its marks are the means around their 10% and 90% points. Its count includes its share of the bonds, so a formally empty shell has one too.", "Energies are from the Fermi level, and states are counted down to −12 eV, or −17 for B 2p. A shell may have gaps between its marks, so its centre is a mean and needn't be a level. Weight in a distant band can pull a mark far out, and the centre too.", "Densities of states are of both spins, and are converged to about 5%, except beside narrow peaks and in dips. Those at the Fermi level are averaged over about 0.1 eV, so beside a steep edge they take in its tail.", "The rest of the states lies in shells that aren't named, such as most elements' outer s, or in no orbital, as between the atoms. Most metals' empty p shells aren't projected on, so their neighbours' counts and shares take in part of that weight.", "The remaining notes are on the crystal's structure and ground state.", "r²SCAN can give a metal moments that are too large, or that the real one lacks, and can choose the wrong order."], "values": {"filled_shells": {"Mn 3d": {"electrons_per_atom": 5.9, "centre_eV": -3.14, "lower_mark_eV": -6.9, "upper_mark_eV": -0.9}, "B 2p": {"electrons_per_atom": 2.4, "centre_eV": -6.2, "lower_mark_eV": -11.6, "upper_mark_eV": -2.7}}, "states_at_the_fermi_level_per_eV_per_atom": 0.055, "mean_states_per_eV_per_atom_in_ranges_from_the_fermi_level": {"−1.5 to 0 eV": 0.22, "−0.3 to 0 eV": 0.081, "0 to 0.3 eV": 0.052, "0 to 1.5 eV": 0.3}, "shares_at_the_fermi_level_percent": {"Mn 3d": 60, "B 2p": 38, "the rest": 3}, "states_at_the_fermi_level_per_eV_per_atom_of_its_element": {"Mn 3d": 0.16, "B 2p": 0.026}}, "structure": {"cell": {"a": 4.594, "b": 5.336, "c": 2.938}, "sites": [["Mn", "2a", 0, 0, 0], ["B", "4g", 0.1666, 0.3691, 0], ["B", "4g", 0.2345, 0.6835, 0]], "relaxed_in": "r²SCAN", "starting_structure": "a calculated one from the Materials Project"}, "ground_state": {"method": "r²SCAN", "program": "our DFT code", "energy_above_hull_meV_per_atom": 0, "magnetic_order": "antiferromagnetic"}, "notes_on_the_results": {"notes": ["Within 1.5 eV of the Fermi level the density of states, per eV and atom and averaged over about 0.1 eV, is highest (0.50) at +1.05 eV. Within 1.5 eV of the Fermi level it is lowest (0.050) at +0.10 eV.", "The remaining notes are on the crystal's structure and ground state.", "The crystal's relaxation began in space group P2_1/c with 20 atoms in the primitive cell, and ended within 0.03 Å of the higher symmetry of space group Pnnm."]}, "run_times": {"this_property": ["Our DFT code, r²SCAN single point with density of states (20 atoms, 7×7×7 k-mesh, 2,028-point k-mesh for the density of states, spin-polarised): 79 s on 16 vCPUs (AMD EPYC)."]}}